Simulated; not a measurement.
{"material": "Fm-3m HfN(100) on Cmcm NbB(010)", "family": "joints between two conductors", "design": {"substrate": "NbB", "film": "HfN", "fit": 1}, "method": "One abrupt interface between two stoichiometric slabs in vacuum, at 0 K, with the film strained to the substrate. Indices are on the axes of each space group's standard setting. Each crystal was relaxed beforehand in r²SCAN+rVV10 in VASP. The learned potential PET-MAD ranked its faces and endings, and with D3 chose the arrangement, and but for magnetic metals and some other magnets set the film's thinning and inner displacements and each slab's far face, which DFT holds as they are. r²SCAN+rVV10 in our DFT code (PAW, 480 eV, dipole correction) relaxed up to 6 Å on each side of the interface, and the same atoms of each slab alone, for up to three pairs of endings. The values are those of the pair with the highest work of separation less the cost of its two cuts, which is the potential's less what the bare slabs gain in DFT.", "check_against_measurements": {"summary": "The works were compared with published values for 30 pairs. The 6 pairs of solid elements, whose values rest on estimated surface energies, were 0.27 J/m² off (root mean square), but the 24 of a metal on a carbide, nitride or boride, mostly measured as liquid drops and then raised by 28% (the median by which the solid metals' calculated surface energies exceed their liquids' measured surface tensions), were 1.3 J/m² too high on average, and their differences hardly beat predicting none (1.15 against 1.26 J/m²). The work functions of 41 faces, nearly all of elements, were 0.31 eV off, and 0.11 eV too low on average. Works between other compounds, and the distance, are unchecked. About a fifth of the library was added after this comparison: most of its magnets, ordered alloys and semimetals, every crystal of over 24 atoms, and those with Pr, Nd or a noble gas.", "properties": {"work of separation": {"bar": "missed, with an error in a change of 1.18 J/m², against a bar of 0.45 and 1.44 for predicting no change", "least_change_taken_as_resolved": "1.45 J/m²"}, "contact potential": {"bar": "missed, with an error in a change of 0.41 eV, against a bar of 0.30 and 0.82 for predicting no change", "least_change_taken_as_resolved": "0.45 eV"}}}, "warnings": ["Nothing tests how far the two crystals would react in time, or whether this interface could be grown. Other faces, endings or oxygen contents can give very different values."], "substrate": {"formula": "NbB", "space_group": "Cmcm", "lattice_lengths_A": [3.292, 8.725, 3.164], "face": "(010)", "cells_in_the_ending": 1, "outer_planes_before_relaxing": "Nb, B at 0.8 Å, B at 1.8 Å, Nb at 2.5 Å", "on_the_relaxed_bare_face": "each element's outermost atom lies at a depth of 0.0 Å for Nb and 0.8 Å for B", "bare_work_function_eV": 4.08}, "film": {"formula": "HfN", "space_group": "Fm-3m", "lattice_lengths_A": [4.514, 4.514, 4.514], "face": "(100)", "cells_in_the_ending": 1, "outer_planes_before_relaxing": "HfN, HfN at 2.3 Å", "on_the_relaxed_bare_face": "each element's outermost atom lies at a depth of 0.0 Å for N and 0.2 Å for Hf", "note": "The lattice lengths are the unstrained crystal's, and the bare levels the strained film's.", "bare_work_function_eV": 2.21}, "fit": "1 cell of HfN(100) on 1 of NbB(010), with [01-1] along [001], in 10.4 Å² and 24 atoms; the film is strained by +3.1% and −0.9% in the plane and −0.1% along its normal", "values": {"work_of_separation_J_per_m2": 5.74, "shortest_distance_across_A": 2.21, "contact_potential_eV": -1.87}, "standard_errors": {}, "definitions": {"work_of_separation_J_per_m2": "The energy to part the interface into two relaxed slabs, with the film still strained.", "shortest_distance_across_A": "The shortest distance between an atom of the substrate and one of the film.", "contact_potential_eV": "The film's work function less the substrate's, on the bare faces that join."}, "search": ["the learned potential PET-MAD, with D3's dispersion, relaxed 32 placings, and has a work of separation of 5.47 J/m² for this one", "NbB ends, before relaxing and in one cell of its face, in Nb, B at 0.8 Å, B at 1.8 Å, Nb at 2.5 Å", "HfN ends, before relaxing and in one cell of its face, in HfN, HfN at 2.3 Å"], "other_endings": [], "bonding": "shortest distance across 2.21 Å (N–Nb, the film's atom first); contacts within 1.17 times their covalent radii and 0.7 Å of both atoms' shortest: N–Nb 9.6 per nm² at 2.21 Å, Hf–B 9.6 per nm² at 2.72 Å", "structure": {"cell_A": [[3.164, 0.0, 0.0], [0.0, 3.292, 0.0], [0.0, 0.0, 38.4]], "symbols": "Nb B B Nb Nb B B Nb Nb B B Nb Hf N Hf N Hf N Hf N Hf N Hf N", "substrate_atoms": 12, "positions_from_the_learned_potential_A": [[0.79, 3.29, 6.91], [2.37, 1.64, 7.65], [0.79, 1.64, 8.63], [2.37, 3.29, 9.39], [0.79, 1.65, 11.21], [2.37, 3.29, 11.96], [0.79, 0.0, 12.99], [2.37, 1.65, 13.74], [0.79, 0.0, 15.56], [2.37, 1.65, 16.31], [0.79, 1.65, 17.35], [2.38, 0.0, 18.06], [2.37, 0.0, 31.3], [0.79, 1.65, 31.49], [0.79, 1.65, 29.15], [2.37, 0.0, 29.18], [2.37, 0.0, 26.91], [0.79, 1.65, 26.91], [0.79, 1.65, 24.68], [2.37, 0.0, 24.66], [2.37, 0.0, 22.42], [0.79, 1.65, 22.38], [0.79, 1.64, 20.07], [2.37, 3.29, 20.26]], "relaxed_positions_A": [[0.79, 3.29, 6.91], [2.37, 1.64, 7.65], [0.79, 1.64, 8.63], [2.37, 3.29, 9.39], [0.79, 1.65, 11.21], [2.37, 3.29, 11.96], [0.79, 0.0, 12.99], [2.37, 1.65, 13.74], [0.79, 0.0, 15.56], [2.37, 1.65, 16.33], [0.79, 1.65, 17.37], [2.37, 0.0, 18.09], [2.38, -0.0, 31.33], [0.8, 1.64, 31.52], [0.79, 1.65, 29.18], [2.38, -0.0, 29.2], [2.37, 0.0, 26.94], [0.79, 1.65, 26.94], [0.79, 1.65, 24.72], [2.37, 0.0, 24.69], [2.37, 0.0, 22.45], [0.79, 1.65, 22.42], [0.79, 1.65, 20.08], [2.37, 3.29, 20.3]], "largest_force_eV_per_A": 0.019}, "run_times": ["structure search with the learned potential PET-MAD and D3 (24 atoms): 82 s on 16 vCPUs (Intel Xeon).", "r²SCAN+rVV10 relaxation of a slab in our DFT code, 3 runs (12 to 24 atoms): 29 to 70 s each on 16 vCPUs (AMD EPYC).", "r²SCAN+rVV10 single point of a slab in our DFT code, 3 runs (12 to 24 atoms): 7 to 30 s each on 16 vCPUs (AMD EPYC)."]}